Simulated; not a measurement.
{"formula": "C6H16I2N2Pt", "space_group": "C2/c", "property": "relaxed structure and formation energy", "method": {"name": "r²SCAN+rVV10", "program": "dft", "known_error": "On molecular and organic crystals with hydrogen in our tests, none with a Hubbard U, it put 14 formation energies 0.1 eV per atom below their measured enthalpies, and made volumes 5% too small, on average. Its competing phases and elements may have used any of our builds. Put on one zero, their energies agreed within 0.13 meV per atom in nine of ten, but about one magnetic run in fifty ended in another state."}, "notes": ["The values with spin–orbit coupling rest on a further run, with no atom moved. All the others leave it out.", "The hull is built from a list of measured and predicted phases of these elements, in the same method. Most of those were relaxed by a learned potential and then loosely by DFT, which in a few left the potential's cell as it was.", "In our tests the cohesive energies of 22 transition metals missed by 0.4 eV per atom on average, and a compound carries its elements' errors in proportion.", "The formation energy leaves out zero-point energy, which matters with so much hydrogen.", "The cohesive energy is relative to free atoms, and not to free molecules.", "An organic compound can lie far above the hull and still keep, since its bonds change only over high barriers.", "The groups are judged by their atoms' distances, and leave out bonds to metals.", "A label such as H1 counts that element's sites, in the structure's order.", "The formation energy is relative to N₂ molecules, H₂ molecules, fcc Pt, graphite and solid I₂.", "Our list of phases has no other structure of this formula, so none was compared.", "In a crystal of molecules, the gap in r²SCAN+rVV10 was typically 35 to 45% narrower than by G₀W₀ in our tests.", "With spin–orbit coupling a gap in r²SCAN+rVV10 is usually too narrow, so it needn't be nearer the real one than the gap without."], "values": {"formation_energy_eV_per_atom": -0.174, "energy_above_hull_meV_per_atom": 143, "cohesive_energy_eV_per_atom": 3.96, "band_gap_eV": 2.57, "gap_is_direct": false, "least_direct_gap_eV": 2.67, "density_g_per_cm3": 3.27, "volume_Å3_per_atom": 10.64, "magnetic_order": "none", "formation_energy_with_spin_orbit_eV_per_atom": -0.169, "band_gap_with_spin_orbit_eV": 2.41, "least_direct_gap_with_spin_orbit_eV": 2.48, "covalent_groups_of_non_metals_per_formula_unit": {"C6H16N2": 1}, "dimensions_of_bonding": 0, "is_polar": false, "nearest_neighbours_Å": {"H–C": 1.09, "N–C": 1.48, "N–Pt": 2.12, "Pt–I": 2.61}, "neighbours": {"N": "3 C (2 at 1.48 and 1 at 1.49 Å) and 1 Pt at 2.12 Å", "H1, H2, H3, H4, H5, H6, H7 and H8": "1 C at 1.09 to 1.10 Å", "Pt": "2 N at 2.12 Å (84° apart) and 2 I at 2.61 Å [PtN₂I₂ square, angles 84 to 94°]", "C1": "2 H at 1.09 and 1.10 Å (109° apart), 1 N at 1.49 Å and 1 C at 1.50 Å (N–C–C 110°)", "C2 and C3": "3 H at 1.09 to 1.10 Å and 1 N at 1.48 Å", "I": "1 Pt at 2.61 Å"}, "shortest_distances_of_other_pairs_Å": {"Pt–C": 2.9}, "lowest_mixture_of_other_formulas": [{"formula": "NH4I", "space_group": "P4/nmm", "share_of_atoms": 0.444, "formation_energy_eV_per_atom": -0.499, "structure_is_from": "the Materials Project"}, {"formula": "CH4", "space_group": "I-43m", "share_of_atoms": 0.37, "formation_energy_eV_per_atom": -0.258, "structure_is_from": "the Materials Project"}, {"formula": "C", "share_of_atoms": 0.148}, {"formula": "Pt", "share_of_atoms": 0.037}], "energy_above_that_mixture_meV_per_atom": 143}, "measured": ["Measured at 100 K: a = 7.937 Å, b = 14.733 Å, c = 10.430 Å and β = 107.51° (Łakomska and Dobrzańska, Acta Crystallographica E, 2007; COD 2215192). The relaxed volume is 1.2% smaller. In the measured cell, the relaxed fractional coordinates put every atom but H within 0.04 Å of its measured place, and every H within 0.16 Å. A measured place of H is often rough, above all where it was found with X-rays, which hardly see H and put it too near the atom that it is bonded to.", "Measured: volume 10.77 Å³/atom (100 K, diffraction)."], "structure": {"cell": {"a": 7.873, "b": 14.742, "c": 10.361, "beta": 107.13}, "sites": [["N", "8f", 0.1692, 0.0877, 0.3488], ["H", "8f", 0.0197, 0.173, 0.1071], ["H", "8f", 0.1043, 0.467, 0.6876], ["H", "8f", 0.0948, 0.347, 0.6599], ["H", "8f", 0.1459, 0.2311, 0.34], ["H", "8f", 0.1325, 0.0675, 0.5412], ["H", "8f", 0.1696, 0.4802, 0.4798], ["H", "8f", 0.1851, 0.3609, 0.4608], ["H", "8f", 0.2273, 0.3927, 0.8167], ["Pt", "4e", 0, 0.9814, 0.25], ["C", "8f", 0.0586, 0.1716, 0.3216], ["C", "8f", 0.1794, 0.4039, 0.708], ["C", "8f", 0.241, 0.0777, 0.4972], ["I", "8f", 0.2188, 0.1456, 0.874]], "relaxed_in": "r²SCAN+rVV10", "before_relaxation": {"source": "a measured one from the Crystallography Open Database", "space_group": "C2/c", "cell": {"a": 7.937, "b": 14.733, "c": 10.43, "beta": 107.51}, "sites": [["N", "8f", 0.1649, 0.0872, 0.347], ["H", "8f", 0.0124, 0.1773, 0.1158], ["H", "8f", 0.1072, 0.4577, 0.6859], ["H", "8f", 0.111, 0.35, 0.6673], ["H", "8f", 0.1396, 0.226, 0.3368], ["H", "8f", 0.1448, 0.0725, 0.535], ["H", "8f", 0.1853, 0.4767, 0.4853], ["H", "8f", 0.1876, 0.3687, 0.4694], ["H", "8f", 0.2247, 0.3956, 0.8055], ["Pt", "4e", 0, 0.9823, 0.25], ["C", "8f", 0.0594, 0.173, 0.3215], ["C", "8f", 0.1811, 0.4032, 0.7077], ["C", "8f", 0.2406, 0.0778, 0.4942], ["I", "8f", 0.2146, 0.1441, 0.8733]]}}, "notes_on_the_results": {"notes": ["DFT reaches this structure both by itself and after a learned potential has taken the relaxation's first steps. No distortion of lower symmetry was looked for, except any that an order of spins or orbitals brings, so the crystal may be unstable against one.", "The strongest bonds, judged by their lengths, form separate PtC₆N₂H₁₆I₂ groups, and the shortest contact between those is H–H at 2.26 Å. Between atoms other than H it is C–C at 3.19 Å.", "The relaxed crystal is itself among the listed phases, and the Materials Project or the COD lists a sample in its space group.", "No moments survive from a start with parallel spins.", "The band gap is indirect, from a point near k = (0.34, 1, −0.31) to Γ. The least direct gap lies at a point near k = (0.34, 0, −0.42). Here k is in the reciprocal axes of the conventional cell."]}, "run_times": {"relaxation_and_ground_state": ["The learned potential PET-MAD, first guess at the structure, which DFT may not use (54 atoms): 27 s on 4 vCPUs (Intel Xeon).", "r²SCAN+rVV10 single point, 3 runs (54 atoms): from 7 s (12 k-points) to 11 s (18 k-points, spin-polarised) on 16 vCPUs (AMD EPYC), summing to 28 s.", "r²SCAN+rVV10 relaxation, 4 runs (54 atoms): from 10 s (12 k-points, 3 steps) to 27 s (18 k-points, 9 steps) on 16 vCPUs (AMD EPYC), summing to 74 s.", "r²SCAN+rVV10 single point with band energies, 3 runs (54 atoms, 18 k-points): from 11 s (bands at 25 k-points) to 20 s (bands at 53 k-points) on 16 vCPUs (AMD EPYC), summing to 48 s.", "r²SCAN+rVV10+SOC single point with band energies, 2 runs (54 atoms, 12 k-points): 20 s (bands at 12 k-points) and 32 s (with a search for the band edges over many further k-points) on 16 vCPUs (AMD EPYC).", "Together these used 56 vCPU-minutes."]}}